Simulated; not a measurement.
{"formula": "Ir3PtCu2B3", "space_group": "Amm2", "property": "electric field gradients and quadrupole couplings", "method": {"name": "r²SCAN", "program": "dft", "known_error": "These runs use's own PAW data, which differ from the ground state's."}, "notes": ["The gradients are for atoms at rest. Vzz is the tensor's principal value of largest size. A coupling is the size of eQVzz/h, for the isotope's tabulated quadrupole moment Q (Stone, IAEA, INDC(NDS)-0833, 2021). A site's number counts its element's sites in the structure's order.", "Spin–orbit coupling is left out, which can move the gradients at and beside Ir and Pt. In our tests it moved some heavy elements' by next to nothing, and Bi's in Bi₂Se₃ by over half.", "We haven't compared a gradient at Pt with measurement, so the known error doesn't cover it."], "caution": "Some of these results are doubtful; see the notes after them.", "structure": {"cell": {"a": 2.803, "b": 2.881, "c": 25.373}, "sites": [["Ir", "2a", 0, 0, 0], ["Ir", "2a", 0, 0, 0.3983], ["Ir", "2b", 0.5, 0, 0.1009], ["Pt", "2b", 0.5, 0, 0.7017], ["Cu", "2a", 0, 0, 0.2733], ["Cu", "2b", 0.5, 0, 0.8278], ["B", "2a", 0, 0, 0.1626], ["B", "2b", 0.5, 0, 0.5393], ["B", "2b", 0.5, 0, 0.9314]], "relaxed_in": "r²SCAN", "starting_structure": "a calculated one, made by putting other elements into a structure from the Materials Project or the Crystallography Open Database and relaxing it with the learned potential PET-OMat"}, "values": {"sites": {"Ir1": {"Vzz_1e21_V_per_m2": -4.9, "asymmetry": 0.22, "Vzz_axis": "along c", "isotope": "191Ir", "quadrupole_coupling_size_MHz": 96.7, "highest_NQR_line_MHz": 48.7}, "Ir2": {"Vzz_1e21_V_per_m2": -10.3, "asymmetry": 0.28, "Vzz_axis": "along a", "isotope": "191Ir", "quadrupole_coupling_size_MHz": 203, "highest_NQR_line_MHz": 103}, "Ir3": {"Vzz_1e21_V_per_m2": -6.87, "asymmetry": 0.07, "Vzz_axis": "along a", "isotope": "191Ir", "quadrupole_coupling_size_MHz": 136, "highest_NQR_line_MHz": 67.9}, "Pt": {"Vzz_1e21_V_per_m2": -2.56, "asymmetry": 0.92}, "Cu1": {"Vzz_1e21_V_per_m2": -0.24, "asymmetry": 0.36, "isotope": "63Cu", "quadrupole_coupling_size_MHz": 1.26, "highest_NQR_line_MHz": 0.646}, "Cu2": {"Vzz_1e21_V_per_m2": 1.29, "asymmetry": 0.3, "isotope": "63Cu", "quadrupole_coupling_size_MHz": 6.88, "highest_NQR_line_MHz": 3.49}, "B1": {"Vzz_1e21_V_per_m2": 0.87, "asymmetry": 0.1, "isotope": "11B", "quadrupole_coupling_size_MHz": 0.85, "highest_NQR_line_MHz": 0.425}, "B2": {"Vzz_1e21_V_per_m2": 0.89, "asymmetry": 0.16, "isotope": "11B", "quadrupole_coupling_size_MHz": 0.874, "highest_NQR_line_MHz": 0.439}, "B3": {"Vzz_1e21_V_per_m2": -0.22, "asymmetry": 0.01, "isotope": "11B", "quadrupole_coupling_size_MHz": 0.221, "highest_NQR_line_MHz": 0.11}}}, "ground_state": {"method": "r²SCAN", "program": "dft", "energy_above_hull_meV_per_atom": 50, "magnetic_order": "none"}, "notes_on_the_results": {"notes": ["By Löwdin's projections in the DFT code, Ir1's d orbitals hold 7.79 electrons, and dxy + dx²−y² − (dxz + dyz)/2 − dz² is −0.14, with z along the axis of Vzz; Ir2's d orbitals hold 7.94 electrons, and dxy + dx²−y² − (dxz + dyz)/2 − dz² is +0.19, with z along the axis of Vzz; Ir3's d orbitals hold 7.85 electrons, and dxy + dx²−y² − (dxz + dyz)/2 − dz² is −0.07, with z along the axis of Vzz. These counts move charge from anions to cations, so they compare only between sites with like neighbours, and to about 0.03 electron. A positive imbalance makes Vzz more positive, but uneven p orbitals, which aren't counted, often outweigh it.", "The gradient at Pt is what is left of large parts that cancel.", "The gradient at Ir1, Ir2 and Ir3 is less sure than the known error says.", "At Pt, Cu1, Cu2, B1, B2 and B3, a coarser mesh of k-points may change the gradient by up to a quarter, or by 0.04 × 10²¹ V/m² where it is small.", "Where the asymmetry is near 1, Vzz's sign and axis say little."]}, "run_times": {"this_property": ["r²SCAN single point with electric field gradients (9 atoms, 3,808 k-points): 4.4 min on 4 vCPUs (Intel Xeon).", "r²SCAN single point with electric field gradients on a coarser k-mesh as a check (9 atoms, 1,872 k-points): 2.3 min on 4 vCPUs (Intel Xeon).", "r²SCAN single point (9 atoms, 864 k-points): 68 s on 4 vCPUs (AMD EPYC).", "Together these used 31 vCPU-minutes."]}}